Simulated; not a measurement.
{"property": "how strain changes a hop's barrier", "host": "rock-salt MgO", "formula": "MgO", "defect": "S on a site of O paired with a vacancy of O", "symbol": "S_O–v_O", "method": "Plane-wave PAW DFT, in a supercell of 160 sites with one k-point away from Γ, Gaussian smearing of 0.01 eV and no symmetry, at 0 K and without vibrations, dispersion or spin–orbit coupling. The starts are the lowest form and the highest saddle of the lowest path for long-range travel that a search with elastic bands had found in r²SCAN, without strain and with an older build. That path keeps the vacancy within 4.3 Å of the guest. r²SCAN relaxed the atoms to 0.005 eV/Å without strain, and to 0.01 at each strain of the series. The saddle, to twice those forces, came from a minimum-mode search that tested its curvature and order once but not its ends, and was mostly followed by relaxations across that mode and our own Newton steps along it. HSE06 and PBEsol each moved the atoms again, without strain. Each method has its own lattice and elastic constants, and its cutoff's middle is 570 eV in r²SCAN, 510 eV in HSE06 and 510 eV in PBEsol. Each relaxed cell was searched for lower electronic states. A strained one starts from the unstrained structure and magnetic order, so another form may come lower under strain. Dipoles come from the stress less the perfect supercell's, averaged over the defect's own symmetry.", "known_error": "This kind missed its check against measurements. The main methods missed five measured migration volumes, all small, by 93% of their mean size on average. Only one was in a host with a gap, germanium, where r²SCAN has the right sign but over twice the size. No saddle's anisotropy was checked. A migration volume can depend on the supercell's size, mostly in oxides and Ge. In r²SCAN a larger supercell changed 13 of 77 migration volumes by over 10% and 0.5 Å³, with a median of 19% among those. Ten of them were among the 32 in oxides, and two among the five in Ge.", "definitions": "Strain and stress are positive in tension. The conventional cell's a lies along x and its b in the plane of x and y, and tensors are listed as xx, yy, zz, yz, xz and xy. The elastic dipole is minus the formation energy's slope in the strain, with the atoms' chemical potentials fixed. The relaxation volume is that energy's slope in the pressure, where 1 Å³ is 6.24 meV/GPa. It's the crystal's change of volume at a fixed number of sites. An atom's listed neighbours are only its nearest, and may leave out bonds that are over about a tenth longer. So these volumes and the series leave out the new site that a vacancy's atom may take elsewhere, which its formation volume and enthalpy would include. The barrier is the saddle's energy over the lowest form's, which needn't lie beside it, and leaves out the defect's formation. The migration dipole is the saddle's less the mean over the lowest form's orientations, and a positive migration volume means that pressure raises the barrier. Under biaxial strain the crystal is a film on the named plane with a free face, and under uniaxial stress a bar along the named direction with free sides, both by linear elasticity. Slopes are for the printed orientation under each equivalent plane or direction. The series takes at each sign the one that lowers the energy most, as if the defect could turn, and does so for the form and the saddle separately, so it gives the easiest copy of this hop, which needn't be enough for long-range travel. The barrier's slopes hold only while a strain splits the lowest form's orientations by less than kT.", "notes": ["Another saddle on the path lay within 0.15 eV of this one, and could become the highest under strain.", "Another form lay within 0.15 eV of the lowest, and could fall below it under strain.", "This charge needn't be the stable one at a given Fermi level.", "At some strains the program doubted the state or energy of the saddle (replaced_spins)."], "host_crystal": {"space_group": "Fm-3m", "a_b_c_Å": {"r²SCAN": [4.204, 4.204, 4.204], "HSE06": [4.202, 4.202, 4.202], "PBEsol": [4.215, 4.215, 4.215]}, "volume_per_atom_Å3": {"r²SCAN": 9.29, "HSE06": 9.27, "PBEsol": 9.36}, "bulk_modulus_GPa": {"r²SCAN": 167, "HSE06": 167, "PBEsol": 157}, "elastic_constants_in_r²SCAN_GPa": {"C11": 310, "C12": 95, "C44": 157}, "band_gap_eV": {"r²SCAN": 5.69, "HSE06": 6.55, "PBEsol": 4.62}, "gap_under_pressure_meV_per_GPa": {"r²SCAN": 61.2, "HSE06": 64.5, "PBEsol": 61.0}}, "lowest_form": {"charge": 0, "net_spin_μB": 0, "structure_in_r²SCAN": {"point_group_within_0.1_Å": "mm2", "in_words": "One S has 6 Mg at 2.28 to 2.29 Å, and lies on a site of O, which in the perfect crystal has 6 neighbours at a mean 2.10 Å. A site of O, which in the perfect crystal has 6 neighbours at a mean 2.10 Å, is empty, with 6 Mg at 2.11 to 2.15 Å from its middle.", "nearest_atoms_Å": ["S -1.04 -1.04 0.00", "Mg 1.04 1.04 -2.11", "Mg 1.04 1.04 2.11", "Mg 1.06 3.17 0.00", "Mg 3.17 1.06 0.00", "Mg -1.10 1.23 0.00", "Mg 1.23 -1.10 0.00", "Mg -1.06 -1.06 -2.28", "Mg -1.06 -1.06 2.28", "Mg -3.33 -1.06 0.00", "Mg -1.06 -3.33 0.00"]}, "Bader_charges_and_volumes_in_r²SCAN": "S -1.73 e and 21.3 Å³; the perfect host's Mg +1.74 e and 4.4 Å³; the perfect host's O -1.74 e and 14.1 Å³", "elastic_dipole_eV": {"r²SCAN": [19.7, 19.7, 20.0, 0.0, 0.0, -0.9], "HSE06": [19.6, 19.6, 19.9, 0.0, 0.0, -0.9], "PBEsol": [18.5, 18.5, 18.7, 0.0, 0.0, -0.8]}, "relaxation_volume_Å3": {"r²SCAN": 19.0, "HSE06": 18.9, "PBEsol": 18.9}}, "saddle": {"charge": 0, "net_spin_μB": 0, "structure_in_r²SCAN": {"point_group_within_0.1_Å": "mm2", "in_words": "One S lies between the sites, with 2 Mg at 2.09 Å and 4 Mg at 2.53 to 2.58 Å. One Mg has 2 O at 1.87 Å, 1 S at 2.09 Å, 1 O at 2.15 Å and 1 Mg at 2.56 Å, and lies 0.61 Å from a site of Mg, which in the perfect crystal has 6 neighbours at a mean 2.10 Å. A site of O, which in the perfect crystal has 6 neighbours at a mean 2.10 Å, is empty, with 4 Mg at 2.10 to 2.15 Å and 2 Mg at 2.56 to 2.57 Å from its middle. A site of O, which in the perfect crystal has 6 neighbours at a mean 2.10 Å, is empty, with 4 Mg at 2.10 to 2.16 Å and 2 Mg at 2.56 to 2.57 Å from its middle. The host's other largest moves are Mg by 0.60 Å.", "nearest_atoms_Å": ["Mg 0.08 -1.11 1.11", "S -0.05 0.37 -0.37", "O -0.01 -0.74 2.94", "O -0.01 -2.94 0.74", "Mg 0.07 1.84 -1.84", "Mg 2.09 -0.66 -1.39", "Mg 2.09 1.39 0.66", "Mg -2.13 1.38 0.65", "Mg -2.13 -0.65 -1.38", "Mg -0.01 -0.69 -3.56", "O 2.18 -0.80 0.80", "Mg -0.02 3.57 0.69", "Mg -0.02 1.43 2.83", "Mg -0.02 -2.84 -1.43", "Mg -0.02 -2.91 2.92"]}, "Bader_charges_and_volumes_in_r²SCAN": "S -2.75 e and 31.9 Å³; Mg +1.70 e and 4.3 Å³", "elastic_dipole_eV": {"r²SCAN": [23.3, 31.0, 31.0, -11.1, 0.0, 0.0], "HSE06": [23.9, 30.7, 30.7, -10.9, 0.0, 0.0], "PBEsol": [21.9, 29.9, 29.9, -10.7, 0.0, 0.0]}, "relaxation_volume_Å3": {"r²SCAN": 27.3, "HSE06": 27.3, "PBEsol": 27.7}}, "hop": {"largest_moves_between_its_ends": "S by (0.0, -2.1, -2.1) Å", "barrier_eV": {"r²SCAN": 4.99, "HSE06": 4.97, "PBEsol": 4.39}, "migration_dipole_eV": {"r²SCAN": [3.5, 11.2, 11.2, -11.1, 0.0, 0.0], "HSE06": [4.2, 11.0, 11.0, -10.9, 0.0, 0.0], "PBEsol": [3.4, 11.3, 11.3, -10.7, 0.0, 0.0]}, "migration_volume_Å3": {"r²SCAN": 8.3, "HSE06": 8.4, "PBEsol": 8.8}, "slopes_of_the_barrier": {"meV_per_%_of_biaxial_strain": {"(0 0 1), (0 1 0)": {"r²SCAN": -78, "HSE06": -82, "PBEsol": -77}, "(1 0 0)": {"r²SCAN": -202, "HSE06": -193, "PBEsol": -205}}, "meV_per_%_of_strain_under_uniaxial_stress": {"[1 1 0], [1 -1 0], [1 0 -1], [1 0 1]": {"r²SCAN": -37, "HSE06": -39, "PBEsol": -36}, "[0 1 1]": {"r²SCAN": 20, "HSE06": 22, "PBEsol": 17}, "[0 1 -1]": {"r²SCAN": -212, "HSE06": -206, "PBEsol": -210}}}, "classical_rates_with_an_assumed_prefactor_of_1e13_per_s": {"at_400_°C": {"log10_of_hops_per_s": {"r²SCAN": -24.4, "HSE06": -24.2, "PBEsol": -19.9}, "factor_at_1_GPa_of_pressure": {"r²SCAN": 0.41, "HSE06": 0.41, "PBEsol": 0.39}, "range_of_the_methods_in_decades": 4.5}}}, "agreement_of_the_methods": "Each of the defect's volumes and slopes has 3 methods. Of the 8 that aren't close to zero, they agree on every sign, and their range is a median 6% of the largest size.", "series_in_r²SCAN": {"hydrostatic_pressure": {"volume_change_%": [-1.5, 0.0, 1.5], "pressure_GPa": [2.58, 0.0, -2.42], "lowest_form": {"change_in_formation_energy_meV": [299, 0, -295], "mean_distance_from_S_to_its_6_nearest_Mg_Å": [2.27, 2.282, 2.295], "mean_distance_from_an_empty_site_of_O_to_its_neighbours_Å": [2.115, 2.13, 2.145]}, "saddle": {"change_in_formation_energy_meV": [427, 0, -426], "mean_distance_from_S_to_its_2_nearest_Mg_Å": [2.078, 2.09, 2.102], "mean_distance_from_an_empty_site_of_O_to_its_neighbours_less_any_that_has_left_its_site_Å": [2.259, 2.275, 2.29]}, "barrier_eV": [5.118, 4.99, 4.86]}, "biaxial_strain_on_(0 0 1)_unless_another_is_named": {"strain_%": [-2.0, -1.0, 0.0, 1.0, 2.0], "stress_GPa": [-7.88, -3.7, 0.0, 3.26, 6.12], "volume_change_per_unit_strain": 1.39, "lowest_form": {"plane": ["(0 0 1)", "(0 0 1)", null, "(0 1 0)", "(0 1 0)"], "change_in_formation_energy_meV": [573, 279, 0, -270, -528], "mean_distance_from_S_to_its_6_nearest_Mg_Å": [2.26, 2.271, 2.282, 2.293, 2.305], "mean_distance_from_an_empty_site_of_O_to_its_neighbours_Å": [2.104, 2.117, 2.13, 2.144, 2.159]}, "saddle": {"plane": ["(0 0 1)", "(0 0 1)", null, "(1 0 0)", "(1 0 0)"], "change_in_formation_energy_meV": [610, 328, 0, -480, -961], "mean_distance_from_S_to_its_2_nearest_Mg_Å": [2.08, 2.083, 2.09, 2.105, 2.123], "mean_distance_from_an_empty_site_of_O_to_its_neighbours_less_any_that_has_left_its_site_Å": [2.247, 2.26, 2.275, 2.286, 2.299]}, "barrier_eV": [5.028, 5.039, 4.99, 4.78, 4.556]}, "uniaxial_stress_along_[1 1 0]_unless_another_is_named": {"strain_%": [-1.0, 0.0, 1.0], "stress_GPa": [-3.4, 0.0, 3.19], "volume_change_per_unit_strain": 0.66, "lowest_form": {"direction": ["[1 1 0]", null, "[1 -1 0]"], "change_in_formation_energy_meV": [120, 0, -138], "mean_distance_from_S_to_its_6_nearest_Mg_Å": [2.278, 2.282, 2.288], "mean_distance_from_an_empty_site_of_O_to_its_neighbours_Å": [2.126, 2.13, 2.138]}, "saddle": {"direction": ["[0 1 1]", null, "[0 1 -1]"], "change_in_formation_energy_meV": [107, 0, -346], "mean_distance_from_S_to_its_2_nearest_Mg_Å": [2.088, 2.09, 2.1], "mean_distance_from_an_empty_site_of_O_to_its_neighbours_less_any_that_has_left_its_site_Å": [2.27, 2.275, 2.279]}, "barrier_eV": [4.977, 4.99, 4.782]}}, "run_times": ["r²SCAN relaxation and search for lower states of the perfect supercell, in the DFT code (160 atoms): 104 s on 8 vCPUs (AMD EPYC).", "r²SCAN relaxation and search for lower states, in the DFT code (159 atoms): 272 s on 8 vCPUs (AMD EPYC 9755).", "r²SCAN relaxations and searches for lower states under strain of the perfect supercell, in the DFT code, 8 runs (160 atoms): 140 to 324 s each on 8 vCPUs (AMD EPYC).", "r²SCAN relaxations and searches for lower states under strain, in the DFT code (159 atoms): 1,665 s on 8 vCPUs (AMD EPYC 9755).", "r²SCAN saddle search and search for lower states, in the DFT code (159 atoms): 1,936 s on 8 vCPUs (AMD EPYC 9755).", "r²SCAN saddle searches and searches for lower states under strain, in the DFT code (159 atoms): 7,936 s on 8 vCPUs (AMD EPYC 9755).", "HSE06 relaxation and search for lower states of the perfect supercell, in the DFT code (160 atoms): 27 s on one H100.", "HSE06 relaxation and search for lower states, in the DFT code (159 atoms): 25 s on one H100.", "HSE06 saddle search and search for lower states, in the DFT code (159 atoms): 30 s on one H100.", "PBEsol relaxation and search for lower states of the perfect supercell, in the DFT code (160 atoms): 60 s on 8 vCPUs (AMD EPYC).", "PBEsol relaxation and search for lower states, in the DFT code (159 atoms): 86 s on 8 vCPUs (AMD EPYC 9755).", "PBEsol saddle search and search for lower states, in the DFT code (159 atoms): 101 s on 8 vCPUs (AMD EPYC 9755)."]}